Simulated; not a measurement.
{"formula": "TlCuS2", "space_group": "I-42d", "property": "Raman spectrum", "method": {"name": "harmonic modes at Γ, from force constants by perturbation theory in r²SCAN", "program": "The DFT code, with our own scripts for the modes and their symmetries", "known_error": "In our tests on 8 metals, half of 23 measured Raman lines were met within 2.1%, but three were 13 to 15% off."}, "notes": ["Only a few kinds of bond are examined in naming a mode's motion, so it may also stretch others.", "The lines' areas aren't calculated.", "The k-points can move a metal's low modes far: in our tests a denser mesh raised one by half in one metal, and made a large imaginary one real in another.", "The vibrations are calculated without spin–orbit coupling, which can shift them with such heavy atoms.", "The remaining notes are on the crystal's structure and ground state.", "r²SCAN puts Cu's and Ag's filled d levels too high, so such a compound's gap is typically 0.6 to 1.1 eV too narrow, and can close."], "caution": "Some of these results are doubtful; see the notes after them.", "values": {"lines_allowed_by_symmetry": 13, "strongest_line_cm-1": null, "strongest_line_percent_of_area": null, "strongest_line_efficiency_1e-9_per_cm_per_sr": null, "total_efficiency_1e-9_per_cm_per_sr": null, "lines": [{"frequency_cm-1": 55, "symmetry": "E", "kinetic_energy_and_motion": "Tl 85%"}, {"frequency_cm-1": 67, "symmetry": "B2", "kinetic_energy_and_motion": "Cu 53%, Tl 31%, S 15%"}, {"frequency_cm-1": 70, "symmetry": "B1", "kinetic_energy_and_motion": "Tl 81%"}, {"frequency_cm-1": 79, "symmetry": "E", "kinetic_energy_and_motion": "Cu 72%, Tl 16%"}, {"frequency_cm-1": 130, "symmetry": "E", "kinetic_energy_and_motion": "Cu 81%, Tl 19%"}, {"frequency_cm-1": 140, "symmetry": "B1", "kinetic_energy_and_motion": "Cu 86%"}, {"frequency_cm-1": 203, "symmetry": "B2", "kinetic_energy_and_motion": "S 73%, Cu 23%; stretches Cu–S"}, {"frequency_cm-1": 216, "symmetry": "E", "kinetic_energy_and_motion": "S 79%; stretches Cu–S"}, {"frequency_cm-1": 252, "symmetry": "A1", "kinetic_energy_and_motion": "S 100%"}, {"frequency_cm-1": 260, "symmetry": "E", "kinetic_energy_and_motion": "S 92%"}, {"frequency_cm-1": 273, "symmetry": "E", "kinetic_energy_and_motion": "S 90%; stretches Cu–S"}, {"frequency_cm-1": 284, "symmetry": "B2", "kinetic_energy_and_motion": "S 92%; stretches Cu–S"}, {"frequency_cm-1": 285, "symmetry": "B1", "kinetic_energy_and_motion": "S 93%"}], "optical_modes_by_where_symmetry_allows_them": {"Raman": "A1 + 3B1", "Raman and infrared": "3B2 + 6E", "neither Raman nor infrared": "2A2"}}, "structure": {"cell": {"a": 5.626, "c": 11.261}, "sites": [["Tl", "4a", 0, 0, 0], ["Cu", "4b", 0, 0, 0.5], ["S", "8d", 0.2966, 0.25, 0.125]], "relaxed_in": "r²SCAN", "starting_structure": "a measured one from the Crystallography Open Database"}, "ground_state": {"method": "r²SCAN", "program": "dft", "energy_above_hull_meV_per_atom": 1, "magnetic_order": "none"}, "notes_on_the_results": {"notes": ["In r²SCAN the crystal has no gap, so any laser would be in resonance.", "A separate calculation of its harmonic spectrum, by frozen waves, found no imaginary mode at its own wavevectors."]}, "run_times": {"this_property": ["r²SCAN DFPT Γ-point phonons with their ground state (8 atoms, 600 k-points): 12 min on 16 vCPUs (Intel Xeon)."]}}